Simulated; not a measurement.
{"formula": "LaAt2Br", "space_group": "Cmcm", "property": "electric field gradients and quadrupole couplings", "method": {"name": "r²SCAN+rVV10", "program": "dft", "known_error": "In our tests on 74 crystals, 83 quadrupole couplings of various elements lay typically 10% from the measured ones, and within 25% four times in five, though small ones can be far off."}, "notes": ["The gradients are for atoms at rest. Vzz is the tensor's principal value of largest size. A coupling is the size of eQVzz/h, for the isotope's tabulated quadrupole moment Q (Stone, IAEA, INDC(NDS)-0833, 2021).", "Spin–orbit coupling is left out, which can move the gradients at and beside At. In our tests it moved some heavy elements' by next to nothing, and Bi's in Bi₂Se₃ by over half.", "We haven't compared a gradient at At with measurement, so the known error doesn't cover it.", "The remaining notes are on the crystal's structure and ground state.", "Nearly all the compounds of At from which the hull is built are copies of like elements' compounds, so a missing competing phase is likelier than usual.", "Spin–orbit coupling, left out unless a result names it, is strong in At. In our r²SCAN tests it raised four astatides' formation energies by 0.2 eV per At atom, lowered KAtF₄'s by as much, and narrowed the astatides' gaps by up to 0.9 eV.", "The gap in r²SCAN+rVV10 is typically 20 to 30% too narrow, by our tests.", "With spin–orbit coupling a gap in r²SCAN+rVV10 is usually too narrow, so it needn't be nearer the real one than the gap without."], "values": {"sites": {"La": {"Vzz_1e21_V_per_m2": -5.6, "asymmetry": 0.35, "isotope": "139La", "quadrupole_coupling_size_MHz": 27.9, "highest_NQR_line_MHz": 5.9}, "At": {"Vzz_1e21_V_per_m2": 17.0, "asymmetry": 0.7}, "Br": {"Vzz_1e21_V_per_m2": -11.9, "asymmetry": 0.11, "Vzz_axis": "along c", "isotope": "79Br", "quadrupole_coupling_size_MHz": 89.0, "highest_NQR_line_MHz": 44.6}}}, "structure": {"cell": {"a": 4.374, "b": 14.086, "c": 10.214}, "sites": [["La", "4c", 0, 0.2391, 0.25], ["At", "8f", 0, 0.136, 0.563], ["Br", "4c", 0, 0.5964, 0.25]], "relaxed_in": "r²SCAN+rVV10", "starting_structure": "a guess, made by putting other elements into another crystal's structure, with its cell estimated from like compounds, by learned potentials and a fit to DFT's volumes"}, "ground_state": {"method": "r²SCAN+rVV10", "program": "dft", "energy_above_hull_meV_per_atom": 12, "magnetic_order": "none"}, "notes_on_the_results": {"notes": ["By Löwdin's projections, Br's p orbital along the axis of Vzz holds 1.87 electrons, and the two across it 1.75 each on average. These counts move charge from anions to cations, so they compare only between sites with like neighbours, and to about 0.03 electron. In our tests an imbalance of under 0.2 electron followed the gradient poorly."]}, "run_times": {"this_property": ["r²SCAN+rVV10 single point with electric field gradients (8 atoms, 144 k-points): 34 s on 4 vCPUs (Intel Xeon).", "r²SCAN+rVV10 single point (8 atoms, 144 k-points): 46 s on 4 vCPUs (Intel Xeon).", "Together these used 5.3 vCPU-minutes."]}}